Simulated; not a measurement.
{"formula": "SnTe", "space_group": "Fm-3m", "property": "the electronic and static permittivities, Born charges and optical vibrations at Γ", "method": {"name": "the dielectric response, starting from the crystal as relaxed in r²SCANh", "program": "our DFT code", "as_run": ["Our DFT code calculated the response to a field and the vibrations at Γ by perturbation theory in r²SCANh, for the relaxed crystal."], "in_general": "Perturbation theory gives the electronic permittivity and, except in most magnets, the Born charges. Where it can't take the ground state's functional, another stands in. Harmonic vibrations give the ions' part. Against measurements, r²SCAN's electronic permittivity was typically 5% off (HSE06's 2%), at worst 31% high or 66% low, and the top frequency 3%. Across 120 crystals, r²SCAN's static permittivity was typically 4% off below 20, and 21% above. Our DFT code gives the electrons' response and force constants. A repeat uses VASP. Our own scripts take slopes where runs give only forces or Berry phases, impose symmetry and sum rules, find the modes, and apply Gonze and Lee's formulas."}, "notes": ["Our DFT code calculated the response to a field and the vibrations at Γ by perturbation theory in r²SCANh, for the relaxed crystal."], "caution": "Some of these results are doubtful; see the notes after them.", "values": {"electronic_permittivity": null, "static_permittivity": null, "refractive_index": null, "birefringence": null, "lowest_optical_vibration_at_Γ_in_cm⁻¹": null, "highest_vibration_at_Γ_without_the_longitudinal_shift_in_cm⁻¹": null, "highest_vibration_at_Γ_with_the_longitudinal_shift_in_cm⁻¹": null}, "structure": {"cell": {"a": 6.37}, "sites": [["Sn", "4a", 0, 0, 0], ["Te", "4b", 0.5, 0.5, 0.5]], "relaxed_in": "r²SCANh", "starting_structure": "a measured one from the Crystallography Open Database"}, "notes_on_the_results": {"notes": ["This tool's values are printed only as calculated, and are too unsure to count as results. The response to a field didn't converge with the k-points of our usual mesh, nor with those of a finer one.", "Electronic permittivity ε∞, with the ions held: 39.94. Well below the gap and above the vibrations, the mean gives a refractive index of 6.320.", "Born charges in e, as means over directions: Sn +7.49, Te −7.49.", "The static permittivity is too unsure to count as a result. A vibration at Γ is imaginary, at 66i cm⁻¹, so in r²SCANh the crystal would distort, unless zero-point motion or heat holds it. The ions' response holds only at a minimum. Moving the atoms along the vibration at 66i cm⁻¹ would lower the space group to I4mm, R3m or Imm2, or further, depending on how its components are combined. From the electrons and the real vibrations alone, the static permittivity would be 39.9.", "Optical vibrations at Γ, without the longitudinal shift, in cm⁻¹: 66i* (×3). Those marked * are infrared-active. With the field that a long polar wave brings, the highest frequency in any direction is 114 cm⁻¹."], "on_the_method": {"caveats": ["This tool's values are printed only as calculated, and are too unsure to count as results.", "The static permittivity is too unsure to count as a result. A vibration at Γ is imaginary, at 66i cm⁻¹, so in r²SCANh the crystal would distort, unless zero-point motion or heat holds it."]}}, "run_times": {"this_calculation": ["Our DFT code, r²SCANh DFPT Γ-point phonons with their ground state (2 atoms, 8×8×8 k-mesh): 34 s on 32 vCPUs (AMD EPYC).", "Our DFT code, r²SCANh single point (2 atoms, 5×5×5 k-mesh): 10 s on 16 vCPUs (Intel Xeon).", "Our DFT code, r²SCANh DFPT permittivity and Born charges with their ground state (2 atoms, 5×5×5 k-mesh): 14 s on 16 vCPUs (Intel Xeon).", "Our DFT code, r²SCANh DFPT permittivity and Born charges with their ground state (2 atoms, 8×8×8 k-mesh): 23 s on 32 vCPUs (AMD EPYC).", "Together these used 37 vCPU-minutes."]}}